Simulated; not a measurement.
{"formula": "Sr2Au4GaSn3", "space_group": "P-4m2", "property": "orbital make-up of the electronic states", "method": {"name": "r²SCAN, with Löwdin's projections of the states", "program": "our DFT code", "known_error": "In our tests on 61 crystals, our DFT code and VASP agreed within 0.05 eV on a centre and 1 point on a share nine times in ten, but another choice of orbitals often changes a share by 10 to 60% of itself, and typically moves a centre by 0.1 eV, or by 0.3 for an early metal's d and 0.7 for a metal's p."}, "notes": ["Our DFT code projects the states on free atoms' orbitals, made orthogonal by Löwdin's method, and our own script averages over energy, so counts and shares are approximate.", "A shell's centre is the mean energy of the middle 80% of its filled states, over all its element's atoms, and its marks are the means around their 10% and 90% points. Its count includes its share of the bonds, so a formally empty shell has one too.", "Energies are from the Fermi level, and states are counted down to −12 eV, or −17 for Ga 4s, Ga 4p, Sn 5s and Sn 5p. A shell may have gaps between its marks, so its centre is a mean and needn't be a level. Weight in a distant band can pull a mark far out, and the centre too.", "Densities of states are of both spins, and are converged to about 5%, except beside narrow peaks and in dips. Those at the Fermi level are averaged over about 0.1 eV, so beside a steep edge they take in its tail.", "The rest of the states lies in shells that aren't named, such as most elements' outer s, or in no orbital, as between the atoms. Most metals' empty p shells aren't projected on, so their neighbours' counts and shares take in part of that weight.", "The empty d shell of Sr is projected on for the shares, and not for the counts.", "The d shell of Sr is wide enough to take in part of the neighbours' states, so its weight at the Fermi level can be too high.", "These states are calculated without spin–orbit coupling, which would split Au 5d and Sn 5p."], "values": {"filled_shells": {"Au 5d": {"electrons_per_atom": 9.7, "centre_eV": -5.02, "lower_mark_eV": -6.0, "upper_mark_eV": -3.7}, "Ga 4s": {"electrons_per_atom": 1.5, "centre_eV": -5.95, "lower_mark_eV": -9.0, "upper_mark_eV": -1.5}, "Ga 4p": {"electrons_per_atom": 2.4, "centre_eV": -3.01, "lower_mark_eV": -7.5, "upper_mark_eV": -0.4}, "Sn 5s": {"electrons_per_atom": 1.6, "centre_eV": -7.55, "lower_mark_eV": -9.6, "upper_mark_eV": -2.1}, "Sn 5p": {"electrons_per_atom": 3.2, "centre_eV": -3.0, "lower_mark_eV": -6.2, "upper_mark_eV": -0.5}}, "states_at_the_fermi_level_per_eV_per_atom": 0.39, "mean_states_per_eV_per_atom_in_ranges_from_the_fermi_level": {"−1.5 to 0 eV": 0.44, "−0.3 to 0 eV": 0.41, "0 to 0.3 eV": 0.37, "0 to 1.5 eV": 0.32}, "shares_at_the_fermi_level_percent": {"Sn 5p": 39, "Sr 4d": 20, "Ga 4p": 11, "Au 5d": 11, "Sn 5s": 4, "Ga 4s": 3, "the rest": 11}, "states_at_the_fermi_level_per_eV_per_atom_of_its_element": {"Sr 4d": 0.39, "Au 5d": 0.11, "Ga 4s": 0.13, "Ga 4p": 0.44, "Sn 5s": 0.056, "Sn 5p": 0.51}}, "structure": {"cell": {"a": 4.65, "c": 11.182}, "sites": [["Sr", "2g", 0, 0.5, 0.2471], ["Au", "1a", 0, 0, 0], ["Au", "1b", 0.5, 0.5, 0], ["Au", "2g", 0, 0.5, 0.6263], ["Ga", "1c", 0.5, 0.5, 0.5], ["Sn", "1d", 0, 0, 0.5], ["Sn", "2g", 0, 0.5, 0.8669]], "relaxed_in": "r²SCAN", "starting_structure": "a calculated one from the Alexandria database"}, "ground_state": {"method": "r²SCAN", "program": "our DFT code", "energy_above_hull_meV_per_atom": 9, "magnetic_order": "none"}, "notes_on_the_results": {"notes": ["Within 1.5 eV of the Fermi level the density of states, per eV and atom and averaged over about 0.1 eV, is highest (0.48) at −0.90 eV. It stays above half of that from −2.88 to +1.38 eV, which reaches beyond those 1.5 eV. Within 1.5 eV of the Fermi level it is lowest (0.17) at the upper end of that range."]}, "run_times": {"this_property": ["Our DFT code, r²SCAN single point with density of states, 2 runs (10 atoms, 256 k-points, 1,176-point k-mesh for the density of states): 43 to 49 s each on 16 vCPUs (AMD EPYC).", "Of these, the runs added for the analysis of the shells (methods run: r²SCAN) used 13 vCPU-minutes.", "Of these, the runs added for the analysis of the Fermi level (methods run: r²SCAN) used 11 vCPU-minutes.", "A calculation may also rest on runs that weren't added for it."]}}